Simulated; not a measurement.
{"formula": "NbSb3(PO4)6", "space_group": "R3", "property": "Mössbauer parameters", "of": {"nucleus": "121Sb"}, "method": {"name": "r²SCAN", "program": "dft", "known_error": "In our tests its isomer shifts missed 16 measured ones by 0.5 mm/s on average, and its quadrupole couplings missed 83 measured ones of various elements, three of them Sb's, by 10% in the median."}, "notes": ["The parameters are for atoms at rest. Velocities are for the γ ray of 37.13 keV. The coupling is eQVzz, for the ground level's tabulated quadrupole moment Q of −543 mb (Stone, IAEA, INDC(NDS)-0833, 2021). A site's number counts its element's sites in the structure's order.", "The isomer shift is against InSb, from the density at the nucleus by a straight line that is fitted to the measured shifts of 16 sites. In our tests that line put InSb itself at +0.47 mm/s, and not at zero. How well it ranks similar crystals hasn't been tested.", "Spin–orbit coupling is left out, which can move the gradients at and beside Sb. In our tests it moved some heavy elements' by next to nothing, and Bi's in Bi₂Se₃ by over half.", "The remaining notes are on the crystal's structure and ground state.", "The gap in r²SCAN is typically 20 to 30% too narrow, by our tests."], "caution": "The crystal's structure or ground state is in some doubt; see the notes after the results.", "values": {"sites": {"Sb1": {"isomer_shift_mm_per_s": 9.6, "quadrupole_coupling_mm_per_s": -0.22, "Vzz_1e21_V_per_m2": 0.49, "asymmetry": 0, "Vzz_axis": "along c"}, "Sb2": {"isomer_shift_mm_per_s": -12.38, "quadrupole_coupling_mm_per_s": 2.48, "Vzz_1e21_V_per_m2": -5.66, "asymmetry": 0, "Vzz_axis": "along c"}, "Sb3": {"isomer_shift_mm_per_s": 9.88, "quadrupole_coupling_mm_per_s": 0.34, "Vzz_1e21_V_per_m2": -0.77, "asymmetry": 0, "Vzz_axis": "along c"}}, "mean_isomer_shift_mm_per_s": 2.37}, "structure": {"cell": {"a": 8.567, "c": 22.251}, "sites": [["Nb", "3a", 0, 0, -0.0034], ["Sb", "3a", 0, 0, 0.2117], ["Sb", "3a", 0, 0, 0.4958], ["Sb", "3a", 0, 0, 0.7151], ["P", "9b", -0.0296, 0.2532, 0.1082], ["P", "9b", 0.0528, 0.6769, 0.2747], ["O", "9b", -0.0568, 0.145, 0.0501], ["O", "9b", 0.0824, 0.8686, 0.2633], ["O", "9b", 0.0029, 0.1783, 0.7707], ["O", "9b", 0.0657, 0.8452, 0.5583], ["O", "9b", 0.2131, 0.4462, 0.8292], ["O", "9b", 0.1583, 0.7006, 0.3339], ["O", "9b", 0.1204, 0.6361, 0.6188], ["O", "9b", 0.1628, 0.3944, 0.1154]], "relaxed_in": "r²SCAN", "starting_structure": "a calculated one from the Materials Project"}, "ground_state": {"method": "r²SCAN", "program": "dft", "energy_above_hull_meV_per_atom": 2, "magnetic_order": "none"}, "notes_on_the_results": {"notes": ["By Löwdin's projections, Sb1's valence shell holds 0.92 s and 1.65 p electrons, of which the p orbital along the axis of Vzz holds 0.55 electrons, and the two across it 0.55 each on average; Sb2's valence shell holds 1.89 s and 1.43 p electrons, of which the p orbital along the axis of Vzz holds 0.50 electrons, and the two across it 0.46 each on average; Sb3's valence shell holds 0.91 s and 1.65 p electrons, of which the p orbital along the axis of Vzz holds 0.55 electrons, and the two across it 0.55 each on average. These counts move charge from anions to cations, so they compare only between sites with like neighbours, and to about 0.03 electron. In our tests an imbalance of under 0.2 electron followed the gradient poorly. In a few test crystals an s electron was worth about −19 mm/s of shift, and a p electron +1.", "The remaining notes are on the crystal's structure and ground state.", "The crystal's relaxation moved far from the starting structure."]}, "run_times": {"this_property": ["r²SCAN single point with electric field gradients (34 atoms, 98 k-points): 15 s on 16 vCPUs (AMD EPYC).", "r²SCAN single point (34 atoms, 98 k-points): 22 s on 16 vCPUs (AMD EPYC).", "Together these used 9.9 vCPU-minutes."]}}